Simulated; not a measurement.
{"series": "The resistance of the (50-52) twin boundary in WC type conductors", "what_changes": "the conductor, and with it any crystal structure and the boundary's lowest form, such as which element lies on its plane", "about": "These values are gathered from the members' own records, and the series may have further members that aren't given here. A pair of members is compared in the methods that have both. The methods disagree on it if two put it in opposite orders, each by more than any stated margin, and it's otherwise too close to tell if one is within that margin. Signs are counted likewise. A percentage is null where the mean size is within the margin. Agreement between methods doesn't show that they're right.", "quantities": [{"quantity": "the specific resistance at 300 K, in fΩ m²", "methods_and_checks": [{"for": ["MoP (WC type)", "TaN (WC type)"], "about": "Landauer transmission from plane-wave DFT, in r²SCAN, PBEsol and LAK (the meta-GGA of Lebeda, Aschebrock and Kümmel), across one flat, ordered boundary that r²SCAN relaxed from potentials' proposals. The resistance leaves out the perfect crystals' ballistic one. We found no usable measurement of the resistance of a boundary or fault in such a compound. On elemental metals' clean boundaries this method missed its lab check, as in earlier studies, since real polycrystals resisted up to several times as much."}, {"for": ["WC (WC type)"], "about": "Landauer transmission from plane-wave DFT, in r²SCAN, PBEsol, LAK (the meta-GGA of Lebeda, Aschebrock and Kümmel) and PBEsol+SOC (with spin–orbit coupling), across one flat, ordered boundary that r²SCAN relaxed from potentials' proposals. The resistance leaves out the perfect crystals' ballistic one. We found no usable measurement of the resistance of a boundary or fault in such a compound. On elemental metals' clean boundaries this method missed its lab check, as in earlier studies, since real polycrystals resisted up to several times as much."}], "members": [{"member": "MoP (WC type)", "note": "Few or none of the search's random starts led straight to this form, so a lower one may well exist. The bicrystal in which it was searched was distorted even in its grains' middles, so thicker grains may have another form.", "r²SCAN": 2.86, "PBEsol": 2.71, "LAK": 3.0}, {"member": "TaN (WC type)", "note": "Few or none of the search's random starts led straight to this form, so a lower one may well exist. In r²SCAN, PBEsol and LAK: a crystal has few channels. ", "r²SCAN": 167.0, "PBEsol": 109.0, "LAK": 173.0}, {"member": "WC (WC type)", "r²SCAN": 11.3, "PBEsol": 9.4, "LAK": 13.6, "PBEsol+SOC": 9.99}], "agreement": {"margin": 0.02, "all methods": {"on_each_member's_sign": {"agree": 3, "disagree": 0}, "on_each_pair's_order": {"agree": 3, "disagree": 0}}, "PBEsol against r²SCAN": {"on_each_member's_sign": {"agree": 3, "disagree": 0}, "on_each_pair's_order": {"agree": 3, "disagree": 0}, "mean_difference": -20.0, "mean_absolute_difference_as_percent_of_the_mean_size": 33.1, "mean_absolute_difference_in_changes_between_members_as_percent_of_their_mean_size": 35.2}, "LAK against r²SCAN": {"on_each_member's_sign": {"agree": 3, "disagree": 0}, "on_each_pair's_order": {"agree": 3, "disagree": 0}, "mean_difference": 2.81, "mean_absolute_difference_as_percent_of_the_mean_size": 4.7, "mean_absolute_difference_in_changes_between_members_as_percent_of_their_mean_size": 3.6}}}]}